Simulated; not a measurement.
{"formula": "Sr2Ga2O5", "space_group": "Pbca", "property": "band gap", "method": {"name": "HSE06, without phonons or spin–orbit coupling, but for the values that name the coupling", "program": "dft"}, "notes": ["The remaining notes are on the crystal's structure and ground state.", "The measured crystal that matches it was made under high pressure, and may be only metastable at normal pressure."], "values": {"band_gap_eV": 4.82, "gap_type": "direct", "valence_top_at": "Γ", "conduction_bottom_at": "Γ", "least_direct_gap_eV": 4.82, "band_gap_with_spin_orbit_eV": 4.82}, "structure": {"cell": {"a": 9.647, "b": 10.71, "c": 9.982}, "sites": [["Sr", "8c", 0.0061, 0.2489, 0.0056], ["Sr", "8c", 0.2487, 0.2275, 0.2458], ["Ga", "8c", 0.0378, 0.0303, 0.7361], ["Ga", "8c", 0.2329, 0.5046, 0.9659], ["O", "8c", 0.0106, 0.6925, 0.7334], ["O", "8c", 0.0903, 0.0617, 0.3588], ["O", "8c", 0.1086, 0.5606, 0.3808], ["O", "8c", 0.1927, 0.068, 0.628], ["O", "8c", 0.2434, 0.6742, 0.9869]], "relaxed_in": "r²SCAN", "starting_structure": "a measured one from the Crystallography Open Database"}, "ground_state": {"method": "r²SCAN", "program": "dft", "energy_above_hull_meV_per_atom": 0, "band_gap_eV": 3.75, "magnetic_order": "none"}, "notes_on_the_results": {"notes": ["Spin–orbit coupling doesn't change the gap in r²SCAN on this structure, and so is taken not to change HSE06's."], "on_the_method": {"known_error": "In our tests on crystals other than halides to which it gave 4 to 6 eV, HSE06 missed 14 measured band gaps by 0.4 eV on average, nearly always too narrow, and 28 edges of absorption by as much, either way."}}, "run_times": {"this_property": ["HSE06 single point (72 atoms, 4 k-points): 30 s on 32 vCPUs (AMD EPYC).", "r²SCAN+SOC single point with band energies (72 atoms, 3×3×3 k-mesh, with a search for the band edges over many further k-points): 2.7 min on 16 vCPUs (AMD EPYC).", "Together these used 59 vCPU-minutes.", "Of these, the runs added for a study of the band edges with spin–orbit coupling (methods run: r²SCAN+SOC) used 43 vCPU-minutes.", "A calculation may also rest on runs that weren't added for it."]}}